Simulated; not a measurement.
{"formula": "Sc3PdC4", "space_group": "Immm", "property": "optical response and colour of a metal", "method": {"name": "r²SCAN", "program": "dft", "known_error": "In our tests on 21 metals, its reflectance near 633 nm missed the measured one by 4 percentage points in the median, but by 19 to 28 in copper, TiN and AuAl₂, and in an earlier test by 38 in VN."}, "notes": ["The spectrum is that of independent particles, without local fields or spin–orbit coupling. The free electrons' damping isn't calculated, but taken as 0.1 eV. The transitions between bands are smeared by 0.1 eV, and their lifetimes, which would smooth peaks and dips, are left out.", "A reflectance is a flat surface's at normal incidence, and the colour is that of its mirror reflection in daylight. They and ε are means over polarisations. The film is free-standing and has that mean ε, and the sunlight is AM1.5G. The sphere is far smaller than the wavelength, and a value for a range is a mean over photon energy. The dip is the lowest clear local minimum from 390 to 750 nm, and its place is only rough.", "The lowest plasmon is taken as the first energy at which ε₁ rises through zero with an ε₂ under 2, or under 5 if that zero is sharp. The strongest peak of energy loss can lie far higher. Over 8 eV ε₁ often grazes zero, so the plasmon can be many eV wide, and another zero could have counted. Its energy hasn't been tested against measurement."], "structure": {"cell": {"a": 3.43, "b": 4.505, "c": 12.177}, "sites": [["Sc", "2a", 0, 0, 0], ["Sc", "4j", 0.5, 0, 0.3107], ["Pd", "2c", 0.5, 0.5, 0], ["C", "8l", 0, 0.3397, 0.3707]], "relaxed_in": "r²SCAN", "starting_structure": "a calculated one from the Alexandria database"}, "values": {"unscreened_plasma_energy_of_free_electrons_eV": 2.89, "least_unscreened_plasma_energy_over_polarisations_eV": 1.84, "polarisation_of_plasmon_and_onset": "along a", "lowest_plasmon_eV": 12.63, "interband_onset_eV": null, "reflectance_percent": {"450 nm": 34, "550 nm": 45, "633 nm": 47, "650 nm": 47}, "permittivity_at_633_nm": {"ε1": -2.1, "ε2": 12}, "dip_in_reflectance": {"wavelength_nm": 430, "reflectance_percent": 33}, "interband_ε2": {"0.5 eV": 19, "0.75 eV": 24, "1 eV": 27, "1.25 eV": 30, "1.5 eV": 25, "2 eV": 12, "3 eV": 7.8, "5 eV": 7.8}, "plasmonic_quality_−ε1/ε2_at_633_nm": 0.17, "colour_CIELAB": {"L*": 73, "a*": -1, "b*": 12, "C*": 12}, "sunlight_absorbed_by_an_opaque_piece_percent": 52, "daylight_through_a_10_nm_film_percent": 43, "width_of_hyperbolic_range_eV": 0.23, "absorption_of_a_small_sphere_in_water_um2_per_um3": {"400 to 700 nm": 17, "700 to 1350 nm": 7.4}, "mean_interband_ε2_from_800_to_2500_nm": 26}, "ground_state": {"method": "r²SCAN", "program": "dft", "energy_above_hull_meV_per_atom": 75, "magnetic_order": "none"}, "notes_on_the_results": {"notes": ["The free electrons' plasma energy is 2.89 eV (3.4 along a, 3.1 along b and 1.8 along c). The plasmon is given for light polarised along a, where the crystal conducts best. That polarisation's ε₁ first rises through zero at 1.49 eV, but with an ε₂ of 6.5 that is too damped to count as a plasmon. The lowest zero that is sharp, or has little loss, is the plasmon at 12.63 eV.", "Up to 8 eV, the mean ε₂ of the transitions between bands has local peaks of 32 at 1.3 eV and 9.4 at 3.2 eV. For light polarised along a, the ε₂ of the transitions between bands is already over 1 at 0.3 eV, the lowest energy that is looked at, so no onset is given. A clear window, in which it stays under 1 just above the plasmon, is looked for only where the plasmon lies under 5 eV.", "At 633 nm, by axis, ε is 4.7 + 5.3i along a, −17 + 17i along b and 5.9 + 14i along c. Depending on the polarisation, it reflects 25% along a, 74% along b and 43% along c, a contrast of 49 points.", "Between 0.5 and 5 eV, a small sphere of it in water absorbs with its most prominent peak at 2.63 eV, where its cross-section for each volume is 25 μm² per μm³ and ε is −3.1 + 6.1i for the polarisation that absorbs most. By 5 eV that cross-section has risen further, to 42. The sphere's plasmon needs ε₁ near −3.5 and a small ε₂.", "From 2.17 eV to 2.40 eV the crystal is hyperbolic: ε₁ is negative for one polarisation and positive for another, and in both larger in size than ε₂. The loss matters least at 2.25 eV, where ε is 5.4 + 5.2i along a, −10 + 9.8i along b and 4.1 + 12i along c. Its lower end is set by the positive ε₁, and just beyond it ε is 5.2 + 5.2i along a. Its upper end is set by the negative ε₁, and just beyond it ε is −7.4 + 7.4i along b."]}, "run_times": {"this_property": ["r²SCAN single point with independent-particle optics (8 atoms, 640 k-points, 320-point k-mesh for the optics, 85 bands, k·p interpolation between the k-points): 55 s on 4 vCPUs (AMD EPYC)."]}}